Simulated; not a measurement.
{"formula": "Pt2Al", "space_group": "Pnma", "property": "phonon spectrum", "method": {"name": "harmonic phonons by finite displacements in r²SCAN", "program": "The DFT code for the forces and phonopy 4.13 for the interpolation, with our own scripts for the force constants and sums", "known_error": "In our tests on crystals that r²SCAN makes metals without moments, the entropy at 298 K was typically 2% from the measured one and at worst 13% too low (13 crystals), the highest optical frequency at Γ, without any longitudinal shift, typically 4% and at worst 14% (14), and the zone's boundary wasn't tested."}, "notes": ["The force constants are from frozen waves at 10 distinct wavevectors, on a superlattice that is at least 10 Å across.", "The electrons are smeared by 0.15 eV, which weakens any anomaly that comes from the Fermi surface.", "The sums over the modes are given whether or not the crystal survives to each temperature, and leave out anharmonicity, thermal expansion and the electrons' part.", "The k-points can move a metal's low modes far: in our tests a denser mesh raised one by half in one metal, and made a large imaginary one real in another.", "An instability that the Fermi surface causes between the calculated wavevectors could be missed, as could a weak one to a uniform strain.", "The Debye temperature is that of a Debye spectrum with the same mean frequency, and can lie far from the usual one, which rests on the sound waves.", "The dispersion's lines are in the reciprocal axes of the conventional cell, and run from Γ up to the wave that doubles the primitive cell. A point with * is interpolated, which is least sure for the lowest branches, and can make a real mode imaginary.", "Wavevectors q are in the reciprocal axes of the conventional cell.", "The values leave out spin–orbit coupling."], "values": {"has_imaginary_modes": false, "highest_frequency_cm-1": 345, "optical_frequencies_at_gamma_cm-1": [60, 61, 74, 75, 83, 84, 88, 92, 93, 102, 108, 114, 118, 126, 128, 133, 133, 135, 140, 166, 168, 217, 224, 236, 253, 303, 307, 310, 310, 313, 319, 319, 328], "frequencies_at_zone_boundary_cm-1": {"q = (0, 0, 1/2)": [35, 35, 40, 40, 79, 79, 84, 84, 89, 89, 92, 92, 106, 106, 115, 115, 117, 117, 128, 128, 139, 139, 168, 168, 220, 220, 248, 248, 304, 304, 314, 314, 318, 318, 319, 319], "q = (1/2, 0, 0)": [53, 53, 65, 65, 67, 67, 79, 79, 86, 86, 97, 97, 109, 109, 114, 114, 136, 136, 140, 140, 147, 147, 148, 148, 234, 234, 256, 256, 308, 308, 312, 312, 314, 314, 345, 345], "q = (0, 1/2, 0)": [59, 59, 70, 70, 79, 79, 79, 79, 86, 86, 88, 88, 101, 101, 110, 110, 121, 121, 132, 132, 136, 136, 167, 167, 228, 228, 230, 230, 308, 308, 310, 310, 322, 322, 342, 342], "q = (0, 1/2, 1/2)": [60, 60, 72, 72, 77, 77, 82, 82, 87, 87, 87, 87, 104, 104, 112, 112, 123, 123, 130, 130, 132, 132, 167, 167, 228, 228, 231, 231, 309, 309, 310, 310, 319, 319, 344, 344], "q = (1/2, 0, 1/2)": [61, 61, 66, 66, 73, 73, 77, 77, 89, 89, 92, 92, 111, 111, 119, 119, 126, 126, 141, 141, 146, 146, 148, 148, 236, 236, 258, 258, 308, 308, 314, 314, 315, 315, 338, 338], "q = (1/2, 1/2, 1/2)": [63, 63, 63, 63, 83, 83, 83, 83, 97, 97, 97, 97, 107, 107, 107, 107, 129, 129, 129, 129, 154, 154, 154, 154, 242, 242, 242, 242, 314, 314, 314, 314, 332, 332, 332, 332], "q = (1/2, 1/2, 0)": [64, 64, 64, 64, 75, 75, 75, 75, 97, 97, 97, 97, 106, 106, 106, 106, 129, 129, 129, 129, 155, 155, 155, 155, 241, 241, 241, 241, 315, 315, 315, 315, 332, 332, 332, 332]}, "dispersion_cm-1": {"(ζ, 0, 0)": {"ζ = 0": [0, 0, 0, 60, 61, 74, 75, 83, 84, 88, 92, 93, 102, 108, 114, 118, 126, 128, 133, 133, 135, 140, 166, 168, 217, 224, 236, 253, 303, 307, 309, 310, 313, 319, 319, 328], "ζ = 1/4*": [28, 35, 60, 65, 68, 68, 74, 83, 83, 89, 91, 96, 102, 106, 117, 117, 123, 132, 136, 138, 140, 147, 159, 161, 228, 229, 242, 257, 304, 309, 309, 311, 312, 318, 334, 337], "ζ = 1/2": [53, 53, 65, 65, 67, 67, 79, 79, 86, 86, 97, 97, 109, 109, 114, 114, 136, 136, 140, 140, 147, 147, 148, 148, 234, 234, 256, 256, 308, 308, 312, 312, 314, 314, 345, 345]}, "(0, ζ, 0)": {"ζ = 0": [0, 0, 0, 60, 61, 74, 75, 83, 84, 88, 92, 93, 102, 108, 114, 118, 126, 128, 133, 133, 135, 140, 166, 168, 217, 224, 236, 253, 303, 307, 309, 310, 313, 319, 319, 328], "ζ = 1/4*": [40, 46, 62, 62, 62, 71, 79, 80, 82, 85, 94, 95, 97, 114, 114, 115, 117, 118, 128, 133, 134, 145, 159, 173, 219, 223, 235, 243, 307, 310, 310, 312, 319, 322, 323, 332], "ζ = 1/2": [59, 59, 70, 70, 79, 79, 79, 79, 86, 86, 88, 88, 101, 101, 110, 110, 121, 121, 132, 132, 136, 136, 167, 167, 228, 228, 230, 230, 308, 308, 310, 310, 322, 322, 342, 342]}, "(0, 0, ζ)": {"ζ = 0": [0, 0, 0, 60, 61, 74, 75, 83, 84, 88, 92, 93, 102, 108, 114, 118, 126, 128, 133, 133, 135, 140, 166, 168, 217, 224, 236, 253, 303, 307, 309, 310, 313, 319, 319, 328], "ζ = 1/4*": [18, 21, 44, 53, 54, 78, 79, 87, 89, 92, 93, 93, 99, 108, 113, 116, 122, 126, 127, 132, 136, 140, 167, 168, 218, 223, 240, 252, 303, 307, 309, 313, 316, 318, 319, 326], "ζ = 1/2": [35, 35, 40, 40, 79, 79, 84, 84, 89, 89, 92, 92, 106, 106, 115, 115, 117, 117, 128, 128, 139, 139, 168, 168, 220, 220, 248, 248, 304, 304, 314, 314, 318, 318, 319, 319]}}, "density_of_states": {"bin_width_cm-1": 20, "percent_of_modes": [0, 1, 5, 12, 15, 12, 12, 6, 3, 0, 0, 7, 4, 0, 0, 14, 8, 1]}, "mean_frequency_cm-1": 166, "mean_frequency_by_element_cm-1": {"Pt": 109, "Al": 279}, "debye_temperature_of_the_mean_frequency_K": 317, "widest_gap_cm-1": 45, "branch_groups": [{"branches": 24, "range_cm-1": [0, 174], "kinetic_energy_percent": {"Pt": 97}}, {"branches": 4, "range_cm-1": [217, 258], "kinetic_energy_percent": {"Al": 90}}, {"branches": 8, "range_cm-1": [303, 345], "kinetic_energy_percent": {"Al": 94}}], "zero_point_energy_meV_per_atom": 30.8, "vibrational_free_energy_meV_per_atom": {"50 K": 30, "100 K": 25, "200 K": 4, "298 K": -28, "600 K": -169, "1000 K": -415}, "vibrational_entropy_J_per_K_mol_atoms": {"50 K": 4.7, "100 K": 13.4, "200 K": 26.7, "298 K": 35.7, "600 K": 52.5, "1000 K": 65.1}, "isochoric_heat_capacity_J_per_K_mol_atoms": {"50 K": 8.9, "100 K": 16.1, "200 K": 21.7, "298 K": 23.3, "600 K": 24.5, "1000 K": 24.8}, "isochoric_specific_heat_at_298_K_J_per_g_K": 0.168, "mean_on_site_force_constant_N_per_m": {"Pt": 160, "Al": 130}, "rms_displacement_along_one_axis_at_298_K_Å": {"Pt": 0.073, "Al": 0.082}, "rms_displacement_along_one_axis_at_0_K_Å": {"Pt": 0.031, "Al": 0.05}, "rms_displacement_by_axis_at_298_K_Å": {"Pt": {"a": 0.073, "b": 0.071, "c": 0.074}, "Al": {"a": 0.089, "b": 0.075, "c": 0.08}}}, "structure": {"cell": {"a": 5.419, "b": 4.07, "c": 7.939}, "sites": [["Pt", "4c", 0.0454, 0.25, 0.2092], ["Pt", "4c", 0.1593, 0.25, 0.5684], ["Al", "4c", 0.1892, 0.25, 0.8962]], "relaxed_in": "r²SCAN", "starting_structure": "a calculated one from the Materials Project"}, "ground_state": {"method": "r²SCAN", "program": "dft", "energy_above_hull_meV_per_atom": 0, "magnetic_order": "none"}, "notes_on_the_results": {"notes": ["The zone's boundary is listed only where a wave doubles the cell. The softest mode there has 94% of its kinetic energy on Pt, and moves the atoms mostly along a. Pt moves furthest."]}, "run_times": {"this_property": ["r²SCAN single point, 69 runs: from 18 s (12 atoms, 720 k-points) to 7.0 min (48 atoms, 180 k-points) on 16 vCPUs, summing to 2.0 h.", "phonopy, phonon spectrum and thermal properties from given force constants (12 atoms): 2 s on 4 vCPUs (Intel Xeon).", "phonopy, phonon density of states from given force constants (12 atoms): 3 s on 4 vCPUs (Intel Xeon).", "phonopy, phonon dispersion from given force constants (12 atoms): 1 s on 4 vCPUs (Intel Xeon).", "Together these used 32 vCPU-hours."]}}